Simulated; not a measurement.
{"formula": "ZnC4N6", "space_group": "Pnma", "property": "point defect", "of": {"defect": "Zn vacancy"}, "method": {"name": "r²SCAN+rVV10 supercell at one k-point, searched from several starting structures in PBEsol, corrected for its size, and set against HSE06's band edges", "program": "VASP 6.6.1, with our DFT code for the band edges and the permittivity, and pydefect 0.10.1 for the correction"}, "notes": ["Charges from +2 to −2 were calculated, in a supercell of 88 atoms whose images lie 10.8 Å apart. There, at one mean-value k-point, away from Γ, VASP relaxed 31 defect structures with PBEsol, and then, with r²SCAN+rVV10, the best at each charge that the defect held. A relaxation stops, often at its first step in the second functional, once it is predicted to gain under 4 meV more in the first or 8 meV in the second, and that gain is counted. One that runs out of steps may have up to 50 meV left. The size correction (after Kumagai and Oba) uses a static permittivity of 2.7 to 5.1 by axis.", "Only the nearest neighbours are listed, so longer bonds may be left out.", "The remaining notes are on the crystal's structure and ground state.", "The gap in r²SCAN+rVV10 is typically 20 to 30% too narrow, by our tests."], "caution": "Some of these results are doubtful; see the notes after them.", "structure": {"cell": {"a": 7.66, "b": 7.6, "c": 11.33}, "sites": [["Zn", "4c", 0.2162, 0.25, 0.1558], ["C", "4c", 0.0641, 0.25, 0.478], ["C", "4c", 0.3625, 0.25, 0.4724], ["C", "8d", 0.2259, 0.1007, 0.7755], ["N", "4c", 0.004, 0.25, 0.0649], ["N", "4c", 0.1613, 0.25, 0.8039], ["N", "4c", 0.2154, 0.25, 0.5259], ["N", "4c", 0.4187, 0.25, 0.0525], ["N", "8d", 0.226, 0.0425, 0.2569]], "relaxed_in": "r²SCAN+rVV10", "starting_structure": "a measured one from the Crystallography Open Database"}, "values": {"stable_charges": null, "transition_levels": null, "formation_energy_with_fermi_level_at_valence_band_top_eV": null, "formation_energy_with_fermi_level_in_mid_gap_eV": null}, "ground_state": {"method": "r²SCAN+rVV10", "program": "our DFT code", "energy_above_hull_meV_per_atom": 293, "magnetic_order": "none"}, "notes_on_the_results": {"notes": ["The band edges are HSE06's, by our DFT code, 6.1 eV apart. Aligned by the mean electrostatic potential, HSE06's valence-band top lies 0.52 eV below r²SCAN+rVV10's, and its conduction-band bottom 0.44 eV above r²SCAN+rVV10's, whose gap is 5.14 eV with the supercell's settings. Unless it is said below, a deep level stays put while those edges move, so its depth changes by that edge's shift.", "The defect's levels aren't settled, since at a charge of +2 the whole cell rearranged. Started from the same rearrangement, the perfect supercell gains nothing that matters in PBEsol, so the rearrangement is the defect's own, and reaches too far for this cell.", "The study goes on without counting those runs of the defect, so none of the numbers below is settled. As the Fermi level rises through the gap, the defect's charge goes from 0 to −1, then −2. (0/−1) isn't settled: it comes out 1.72 eV above the valence-band top and 4.38 eV below the conduction-band bottom, but would move towards the trapped hole's level by as much as that one is too deep. The crossing (0/−2) doesn't depend on that, and lies 2.25 eV above the valence-band top. (−1/−2) lies 2.79 eV above the valence-band top and 3.31 eV below the conduction-band bottom: its hole traps itself on and around one N (one with 1 C neighbour). That comes from the closed shell's own orbital, counted from the band edge, which avoids the self-interaction that spreads such a carrier. This level moves with that edge, so HSE06's shift is no part of its depth.", "At a charge of −2, one N atom nearby moves 1.5 Å away from the site, and then has 1 C at 1.17 Å, while 2 other N atoms move 0.9 Å away from the site. At a charge of 0, one N atom nearby moves 1.1 Å, and then has 1 C at 1.19 Å and 1 N at 1.29 Å, while 5 other N atoms move 0.6 to 1.1 Å. At a charge of −1 the defect has the trapped hole. 39% of its orbital is on one N, with 51% in all on two more N, up to 4.6 Å away. The first N's bond to C, of 1.17 Å, lengthens by 0.02 Å.", "Formation energy, not settled: 3.87 eV with the Fermi level in mid-gap (5.46 eV at the valence-band top and −2.23 eV at the conduction-band bottom), with a chemical potential, counted from the element at 0 K, of −0.66 eV for Zn, in equilibrium with elemental C and solid ZnCN₂ from the Materials Project. By these energies the crystal can't form from N₂ at 1000 K and 1 bar (−1.03 eV for N), so, of the growths that its competing phases allow, the one that needs the least of that gas is taken, whether or not it is the best. Where the energy is below zero, the defect would form until it had moved the Fermi level. These energies put the crystal 276 meV per atom above its competing phases of other formulas, so it is taken as level with them, which narrows the chemical potentials' range or fixes them.", "At a charge of −1 the defect can capture an electron from the conduction-band bottom, which frees 3.31 eV. Its luminescence isn't settled, since its levels aren't, so these numbers are only for information. The atoms then move, by 4.6 amu^½ Å in mass-weighted distance, and give 0.60 eV to phonons, so the emission peaks at 2.71 eV. Of that relaxation, 0.28 eV is the correction for the cell's size, mostly for the ions' polarisation beyond it. The motion and its forces are only those within the cell. By the forces that set off that motion, the phonons' mean energy is 127 meV, and so the Huang–Rhys factor is 4.7. That makes the band 0.65 eV wide at half its height in the cold, and 0.65 eV at 300 K. The two states' parabolas cross 3.1 eV up, which is the classical barrier to capture without light. Any error in HSE06's gap passes into these energies.", "At a charge of +2, +1 and 0 at least one starting structure didn't settle, or rearranged the whole cell, and is left out. At a charge of 0 or above, the vacancy's holes can bond the anions around it in many ways. So further starting structures brought those anions together, or moved one towards the empty site. The most promising new structures, if any, were also relaxed in r²SCAN+rVV10, and count where it finds them clearly lower. A still lower one isn't ruled out.", "These further numbers aren't settled. A state at a charge of +2 isn't counted, since the whole cell rearranged. If it is counted, then by r²SCAN+rVV10's own states, at +2, +1, 0, −1 and −2, without the trapped one, (+2/0) lies 0.90 eV above the valence-band top."], "on_the_method": {"known_error": "This sort of defect wasn't checked systematically, but donors' levels deeper than 0.1 eV were 0.4 eV from measured ones on average, and anion vacancies' 0.6 eV; formation energies were 0.5 eV off for Schottky and Frenkel pairs, nearly all in halides, and a like calculation of neutral oxygen vacancies was 0.8 eV off."}}, "run_times": {"this_property": ["Our DFT code, r²SCAN single point (44 atoms, 18 k-points): 22 s on 4 vCPUs (AMD EPYC).", "Our DFT code, r²SCAN single point (44 atoms, 72 k-points): 15 s on 16 vCPUs (AMD EPYC).", "Our DFT code, r²SCAN single point with band energies, 4 runs (44 atoms): from 11 s (18 k-points, bands at 6 k-points) to 41 s (18 k-points, bands at 56 k-points) on 16 vCPUs, summing to 81 s.", "Our DFT code, HSE06 single point with band energies (44 atoms, 8 k-points, bands at 5 k-points): 4.8 min on 16 vCPUs (AMD EPYC).", "Our DFT code, r²SCAN DFPT Γ-point phonons, permittivity and Born charges with their ground state (44 atoms, 18 k-points, 32-point k-mesh for the field's response in a reduced basis): 26 min on 16 vCPUs (AMD EPYC).", "pydefect, finite-size charge corrections, 35 runs: 2 to 11 s each on 4 vCPUs, summing to 1.9 min.", "Its runs, timed or not, include those on the perfect crystal, and any on an element, but not those behind its hull of competing phases."]}}